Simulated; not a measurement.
{"formula": "Ba4OF6", "space_group": "P4_2/nmc", "property": "orbital make-up of the electronic states", "method": {"name": "r²SCAN, with Löwdin's projections of the states", "program": "our DFT code", "known_error": "In our tests on 61 crystals, our DFT code and VASP agreed within 0.05 eV on a centre and 1 point on a share nine times in ten, but another choice of orbitals often changes a share by 10 to 60% of itself, and typically moves a centre by 0.1 eV, or by 0.3 for an early metal's d and 0.7 for a metal's p."}, "notes": ["Our DFT code projects the states on free atoms' orbitals, made orthogonal by Löwdin's method, and our own script averages over energy, so counts and shares are approximate.", "A shell's centre is the mean energy of the middle 80% of its filled states, over all its element's atoms, and its marks are the means around their 10% and 90% points. Its count includes its share of the bonds, so a formally empty shell has one too.", "What a shell has below the lowest energy that is counted, as in the 2s bands of N, O and F, is left out, so its count can be short.", "Energies are from the valence-band top, and states are counted down to −12 eV, or −17 for Ba 5p. A shell may have gaps between its marks, so its centre is a mean and needn't be a level. Weight in a distant band can pull a mark far out, and the centre too.", "The shares of the highest filled and the lowest empty state are means over any states that are degenerate with them. Those within 0.3 eV can differ, since a flatter band nearby can outweigh that state.", "The empty d shell of Ba is projected on for the shares, and not for the counts.", "The d shell of Ba is wide enough to take in part of the neighbours' states, so its weight in the filled states can be too high.", "These states are calculated without spin–orbit coupling, which would split Ba 5p.", "The remaining notes are on the crystal's structure and ground state.", "The gap of a halide in r²SCAN is typically 25 to 35% too narrow, by our tests."], "caution": "Some of these results are doubtful; see the notes after them.", "structure": {"origin_choice": 2, "cell": {"a": 8.701, "c": 6.255}, "sites": [["Ba", "8g", 0.25, 0.0037, 0.0441], ["O", "2a", 0.75, 0.25, 0.75], ["F", "4d", 0.25, 0.25, 0.2851], ["F", "8f", 0.5276, 0.4724, 0.25]], "relaxed_in": "r²SCAN", "starting_structure": "a calculated one from the Materials Project"}, "values": {"filled_shells": {"Ba 5p": {"electrons_per_atom": 5.9, "centre_eV": -10.64, "lower_mark_eV": -10.9, "upper_mark_eV": -9.3}, "O 2p": {"electrons_per_atom": 5.5, "centre_eV": -0.07, "lower_mark_eV": -1.0, "upper_mark_eV": 0.0}, "F 2p": {"electrons_per_atom": 5.8, "centre_eV": -3.32, "lower_mark_eV": -3.8, "upper_mark_eV": -2.9}}, "shares_within_0.3_eV_of_the_valence_band_top_percent": {"O 2p": 79, "Ba 5d": 12, "F 2p": 2, "the rest": 6}, "shares_within_0.3_eV_of_the_conduction_band_bottom_percent": {"Ba 5d": 15, "F 2p": 2, "the rest": 83}, "shares_of_the_highest_filled_state_percent": {"O 2p": 80, "Ba 5d": 10, "F 2p": 3, "the rest": 7}, "shares_of_the_lowest_empty_state_percent": {"Ba 5d": 12, "F 2p": 1, "the rest": 88}}, "ground_state": {"method": "r²SCAN", "program": "our DFT code", "energy_above_hull_meV_per_atom": 25, "magnetic_order": "none"}, "notes_on_the_results": {"notes": ["The highest energy at which Ba 5p holds most of the states is −9.83 eV, and the next band begins 5.85 eV above that.", "The rest of the states lies in shells that aren't named, such as most elements' outer s, or in no orbital, as between the atoms. At the conduction-band bottom it is so large that the named shells are a poor description. Most metals' empty p shells aren't projected on, so their neighbours' counts and shares take in part of that weight.", "The remaining notes are on the crystal's structure and ground state.", "Learned potentials relaxed some other structures of this formula and put them higher, and DFT didn't calculate them, so one may still be lower."]}, "run_times": {"this_property": ["Our DFT code, r²SCAN single point with density of states, 2 runs (22 atoms, 36 k-points, 441-point k-mesh for the density of states): 24 to 25 s each on 16 vCPUs (AMD EPYC).", "Of these, the runs added for the analysis of the shells (methods run: r²SCAN) used 6.7 vCPU-minutes.", "Of these, the runs added for the analysis of the band edges (methods run: r²SCAN) used 6.4 vCPU-minutes.", "A calculation may also rest on runs that weren't added for it."]}}